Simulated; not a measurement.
{"formula": "Tl2SrSe2", "space_group": "R-3m", "property": "Bader charges", "method": {"name": "r²SCAN+rVV10, with Bader's analysis of the density", "program": "our DFT code", "known_error": "In our tests on over 100 crystals, our DFT code's and VASP's mean charges of an element differed by 0.01 e in the median, and by about 0.3 e at most, in perchlorates, where our DFT code's match a calculation with all the electrons."}, "notes": ["A Bader charge is not an oxidation state: in a salt it's usually smaller, and in an alloy it also counts how the atoms share the space.", "Our own script averages the atoms' charges, and gives any maximum of the density on a bond between two like atoms of a non-metal or metalloid to those atoms.", "The values leave out spin–orbit coupling.", "The remaining notes are on the crystal's structure and ground state.", "The gap in r²SCAN+rVV10 is typically 20 to 30% too narrow, by our tests.", "With spin–orbit coupling a gap in r²SCAN+rVV10 is usually too narrow, so it needn't be nearer the real one than the gap without."], "values": {"mean_charges_e": {"Tl": 0.44, "Sr": 1.49, "Se": -1.18}, "mean_basin_volumes_Å3": {"Tl": 31.8, "Sr": 19.5, "Se": 36.9}}, "structure": {"cell": {"a": 4.404, "c": 27.998}, "sites": [["Tl", "6c", 0, 0, 0.2097], ["Sr", "3a", 0, 0, 0], ["Se", "6c", 0, 0, 0.3972]], "relaxed_in": "r²SCAN+rVV10", "starting_structure": "a calculated one from the Alexandria database"}, "ground_state": {"method": "r²SCAN+rVV10", "program": "our DFT code", "energy_above_hull_meV_per_atom": 9, "magnetic_order": "none"}, "run_times": {"this_property": ["Our DFT code, r²SCAN+rVV10 single point with Bader charges (5 atoms, 338 k-points): 18 s on 4 vCPUs (Intel Xeon)."]}}